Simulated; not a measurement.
{"formula": "HgPuO2(TeO3)2", "space_group": "C2/m", "property": "refractive index and optical absorption", "method": {"name": "r²SCAN+rVV10 by independent particles, moved to HSE06's gap, without excitons, local fields, phonons or spin–orbit coupling", "program": "dft", "known_error": "We have no test on magnets, and in our tests on 54 other crystals with direct gaps over 1.2 eV, it missed the refractive index measured below the gap by 3% on average."}, "notes": ["Spin–orbit coupling, which is left out, splits a partly filled f shell, and may change the gap and this spectrum markedly.", "The onsets share the error of HSE06's gap. We have no test on such magnets, and in our tests on four magnetic dioxides of actinides HSE06 missed the measured gap by 0.3 eV on average.", "The remaining notes are on the crystal's structure and ground state.", "A partly filled 5f shell has several states in r²SCAN, and a calculation can end in one that is up to 0.1 eV per atom above the lowest, with another gap and another ranking of the magnetic orders.", "r²SCAN puts the filled 5f levels of plutonium too high and the empty ones too low, so the real gap may be much wider than r²SCAN's, as it was by 1.5 to 2 eV in our tests of three dioxides.", "With spin–orbit coupling a gap in r²SCAN+rVV10 is usually too narrow, so it needn't be nearer the real one than the gap without.", "r²SCAN+rVV10 can choose the wrong magnetic order, or give one to a crystal that really has none."], "caution": "The crystal's structure or ground state is in some doubt; see the notes after the results.", "structure": {"cell": {"a": 12.564, "b": 5.912, "c": 5.436, "beta": 111.64}, "sites": [["Hg", "2a", 0, 0, 0], ["Pu", "2d", 0, 0.5, 0.5], ["Te", "4i", 0.2141, 0, 0.7028], ["O", "4i", 0.1612, 0, 0.9875], ["O", "4i", 0.4361, 0, 0.152], ["O", "8j", 0.1233, 0.2284, 0.4848]], "relaxed_in": "r²SCAN+rVV10", "starting_structure": "a calculated one from the Alexandria database"}, "values": {"refractive_index_at_long_wavelengths": 2.08, "electronic_permittivity": 4.31, "refractive_index_at_589_nm": 2.14, "refractive_index_at_589_nm_by_polarisation": {"nearly perpendicular to the bc plane": 2.09, "along b": 2.11, "at 8° from c": 2.21}, "birefringence_at_long_wavelengths": 0.121, "birefringence_at_589_nm": 0.121, "abbe_number": 22, "onset_of_direct_absorption_at_1_per_μm_eV": 3.15, "onset_above_band_gap_eV": 0.25, "onset_of_direct_absorption_at_10_per_μm_eV": 4.21, "direct_absorption_at_589_nm_per_μm": 0, "efficiency_of_an_ideal_solar_cell_0.5_μm_thick_by_direct_absorption_percent": 2.0}, "ground_state": {"method": "r²SCAN+rVV10", "program": "dft", "energy_above_hull_meV_per_atom": 66, "magnetic_order": "antiferromagnetic", "kind_of_order_is_decided_in_this_method": false}, "notes_on_the_results": {"notes": ["Every transition is moved up by 1.45 eV, which makes the least direct gap 3.14 eV, as in HSE06. The band gap in HSE06 is 2.89 eV, and without phonons nothing is absorbed between the two.", "The transition across r²SCAN+rVV10's least direct gap is forbidden or nearly so: its Kane energy 2|p|²/m is under 0.01 eV. No transition at that point up to 3.0 eV higher has a mean Kane energy of 1 eV.", "Some polarisation reaches 1 per μm at 3.14 eV, and at 3.56 eV all of them do, a spread of 0.42 eV. The first polarisation lies along b and the last at 52° from a, 90° apart. In between, the strongest absorption falls back to 0.17 per μm, at 3.40 eV.", "Up to 10 eV, the mean ε₂, smoothed by 0.1 eV, has a peak of 5.2 at 7.9 eV.", "Sunlight (AM1.5G) offers 2.5 mA/cm² above the band gap of 2.89 eV, of which a film 500 nm thick on a mirror, with no reflection at its front, absorbs 0.9 by direct transitions. With only the radiative loss of a perfect absorber with that gap, a film's efficiency would be 2.0%.", "In a magnet one shift for all transitions is crude, and those within an ion's own shell, which colour many such crystals, are missing. Local fields would lower the index and the absorption most for light polarised perpendicular to its layers. In our tests on four layered semiconductors, that index less the one within the layers was 0.2 to 0.6 too high, so a large birefringence may be half the real one, and a small one many times too small or of the wrong sign. With Pu, spin–orbit coupling could lower the edge by anything from almost nothing to about 1.2 eV, and no value from this spectrum is corrected for that. If p, d or f levels of Hg, Pu and Te form a band edge, spin–orbit coupling mixes them, which can brighten a weak or forbidden transition, though not one that parity forbids, and can shrink the spread between polarisations. r²SCAN+rVV10 misplaces the f levels of Pu, so the transitions from or to them are unreliable.", "The remaining notes are on the crystal's structure and ground state.", "The ground state's moments on plutonium are the spins alone, without the orbital moments that spin–orbit coupling brings. The real moments on plutonium, and their order, may be quite different, or they may vanish.", "The magnetic order is undecided, since the lowest states are too close to rank with confidence.", "The gap depends on the order: in r²SCAN+rVV10 and on the same k-points, another state, with a net moment of 2.0 μB per formula unit, has a gap that is 0.07 eV narrower."]}, "run_times": {"this_property": ["HSE06 single point with band energies, 2 runs (24 atoms, 24 k-points, bands at 4 k-points, spin-polarised): 8.1 to 8.4 min each on 16 vCPUs.", "PBEsol+U single point, 2 runs (24 atoms, 12 k-points, spin-polarised): 16 to 31 s each on 4 vCPUs (AMD EPYC).", "PBEsol+U single point (24 atoms, 12 k-points, spin-polarised): 62 s on 16 vCPUs (Intel Xeon).", "PBEsol+U search for the lowest filling of the orbitals (24 atoms, 12 k-points, spin-polarised, light settings): 87 s on 4 vCPUs (AMD EPYC).", "r²SCAN+rVV10 single point with independent-particle optics, 2 runs (24 atoms, 120 k-points, spin-polarised): 83 s (1 k-point for the optics, 60 empty bands) and 23 min (102 empty bands, k·p interpolation between the k-points) on 16 vCPUs (Intel Xeon).", "Together these used 11 vCPU-hours."]}}